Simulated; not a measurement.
{"formula": "Ag5In2F12", "space_group": "C2/m", "property": "band gap and magnetic moments under pressure", "method": {"name": "r²SCAN, from cells of slightly less and more volume with the shape and atoms relaxed, at 0 K", "program": "dft", "known_error": "In our tests of r²SCAN on nine mostly stiff crystals without moments, the gap's dE/d ln V was on average 1.0 eV from the measured one and its dE/dP 7 meV per GPa, though a soft crystal's error per GPa can be many times that, and those tests say nothing of a magnet's slopes."}, "notes": ["The remaining notes are on the crystal's structure and ground state.", "r²SCAN can choose the wrong magnetic order, or give one to a crystal that really has none."], "caution": "The crystal's structure or ground state is in some doubt; see the notes after the results.", "structure": {"cell": {"a": 10.137, "b": 6.574, "c": 8.71, "beta": 91.14}, "sites": [["Ag", "2a", 0, 0, 0], ["Ag", "4i", 0.3254, 0, 0.1218], ["Ag", "4i", 0.2513, 0, 0.8105], ["In", "4h", 0, 0.2463, 0.5], ["F", "4i", 0.1087, 0, 0.4132], ["F", "4i", 0.395, 0, 0.5866], ["F", "8j", 0.1281, 0.2361, 0.0799], ["F", "8j", 0.117, 0.2467, 0.6931]], "relaxed_in": "r²SCAN", "starting_structure": "a calculated one from the Alexandria database"}, "values": {"gap_slope_with_pressure_meV_per_GPa": -95.2, "gap_slope_with_log_volume_eV": 2.21, "least_direct_gap_slope_with_log_volume_eV": 1.89, "log_moment_slope_with_log_volume": null, "hydrostatic_bulk_modulus_GPa": 23.2}, "ground_state": {"method": "r²SCAN", "program": "dft", "energy_above_hull_meV_per_atom": 61, "band_gap_eV": 0.53, "magnetic_order": "antiferromagnetic"}, "notes_on_the_results": {"notes": ["With 2% less and more volume (steps of 0.02 in ln V), and the shape and atoms relaxed, in the same magnetic order, the pressure changes by +0.50 and −0.43 GPa, which is a bulk modulus of 23.2 GPa. Each 1% of volume changes a by 1.08%, b by 0.00% and c by −0.07%, and the angles too.", "The r²SCAN gap changes by −43 meV when squeezed and by +45 meV when stretched, so dE/d ln V is 2.21 eV and dE/dP is −95.2 meV per GPa.", "The least direct gap changes by −37 meV when squeezed and by +38 meV when stretched, so its dE/d ln V is 1.89 eV and its dE/dP is −81.1 meV per GPa.", "The moments are too weak for a slope, at 0.045 μB per atom. From the squeezed cell to the stretched one, the integral of the spin density's size is 0.043, 0.045 and 0.046 μB per atom.", "The remaining notes are on the crystal's structure and ground state.", "The crystal's relaxation moved far from the starting structure.", "Without a U, the gap in r²SCAN of a compound with moments on an open d shell can be several times too narrow."]}, "run_times": {"this_property": ["r²SCAN relaxation in a fixed cell, 11 runs (38 atoms, 72 k-points, spin-polarised): from 80 s (2 steps) to 3.8 min (6 steps) on 16 vCPUs (AMD EPYC), summing to 29 min.", "r²SCAN single point with band energies, 3 runs (38 atoms, 72 k-points, bands at 81 k-points, spin-polarised): 85 s to 1.7 min each on 16 vCPUs (AMD EPYC), summing to 4.6 min.", "Together these used 9.1 vCPU-hours."]}}